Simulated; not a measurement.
{"formula": "SnV3O9", "space_group": "Cc", "property": "surface energy and band edges", "of": {"face": "(1 0 0)", "terminations": ["half a plane of Sn, with O at 0.25 Å, O at 1.09 Å and V at 1.52 Å beneath it as cut", "half a plane of Sn, with O at 0.22 Å, O at 1.10 Å and V at 1.46 Å beneath it as cut"]}, "method": {"name": "r²SCAN+U (U = 1 eV on V) on a slab", "program": "dft"}, "notes": ["The cut leaves half of one plane on each side, and a face that ends in a whole plane can have very different values.", "The cut breaks 8.2 Sn–O (2.03 to 2.06 Å) bonds per nm², for the two new faces together.", "The slab's two sides differ, so its energy and stress are their means, and any pair of numbers is in the order of the terminations.", "With a U, the d or f electrons at a face may have several states, and no other was sought.", "The slab is bare and stoichiometric. A learned potential (PET-OMat) chose its cut.", "The values leave out spin–orbit coupling.", "The remaining notes are on the crystal's structure and ground state.", "r²SCAN+U can choose the wrong magnetic order, or give one to a crystal that really has none.", "A U can give moments to a compound with one d electron that really has none, as it does the metal SrVO₃, and VO₂, whose ions really pair."], "caution": "Some of these results are doubtful; see the notes after them.", "structure": {"cell": {"a": 14.309, "b": 7.105, "c": 10.277, "beta": 126.4}, "sites": [["Sn", "4a", 0, 0.2454, 0], ["V", "4a", 0.127, 0.4051, 0.8166], ["V", "4a", 0.2528, 0.0352, 0.7539], ["V", "4a", 0.3676, 0.3997, 0.6778], ["O", "4a", 0.0189, 0.3616, 0.8359], ["O", "4a", 0.0951, 0.4582, 0.1597], ["O", "4a", 0.1479, 0.0941, 0.0941], ["O", "4a", 0.1921, 0.1821, 0.8156], ["O", "4a", 0.25, 0.4954, 0.504], ["O", "4a", 0.3235, 0.1726, 0.6962], ["O", "4a", 0.35, 0.1086, 0.4078], ["O", "4a", 0.4051, 0.4693, 0.3385], ["O", "4a", 0.4786, 0.3739, 0.6631]], "relaxed_in": "r²SCAN+U (U = 1 eV on V)", "starting_structure": "a calculated one from the Alexandria database", "slab": {"atoms": 78, "thickness_A": 17.3, "surface_cell": {"a": 7.1, "b": 10.28, "gamma": 90.0}}}, "values": {"mean_surface_energy_J_per_m2": null, "ionisation_energy_eV": null, "electron_affinity_eV": null}, "ground_state": {"method": "r²SCAN+U", "program": "dft", "energy_above_hull_meV_per_atom": 38, "magnetic_order": "ferromagnetic", "kind_of_order_is_decided_in_this_method": false}, "notes_on_the_results": {"notes": ["Those differ slightly, which adds to the error of any difference between the runs, and can by itself fail a check.", "As cut, the slab has an electric field inside, from a polar cut or from charge that passes between its sides, and it wasn't relaxed. Another termination of this face needn't have one. Such a field tilts a slab's levels, and makes its energy depend on its thickness. Its electrons may also have filled other orbitals than the crystal's, which can itself give a field. So its figures are unreliable, and none is given as a value.", "The remaining notes are on the crystal's structure and ground state.", "The magnetic order is undecided, since the lowest states are too close to rank with confidence."], "on_the_method": {"known_error": "None applies, since it gives no value."}}, "run_times": {"this_property": ["The learned potential PET-OMat, first guess at the structure, which DFT may not use (26 atoms): 10 s on 4 vCPUs (Intel Xeon).", "The learned potential PET-OMat, screening and relaxations of candidate slabs, 5 runs: from 1.7 min (at most 96 atoms, 1 face) to 9.8 min (at most 96 atoms, 12 faces) on 16 vCPUs, summing to 20 min.", "r²SCAN+U single point, 21 runs (spin-polarised): from 33 s (26 atoms, 80 k-points) to 23 min (78 atoms, 42 k-points, cell with vacuum) on 16 vCPUs (AMD EPYC), summing to 2.0 h.", "r²SCAN+U single point (78 atoms, 16 k-points, spin-polarised, cell with vacuum): 47 min on 16 vCPUs (AMD EPYC).", "r²SCAN+U single point (78 atoms, 56 k-points, spin-polarised, cell with vacuum): 42 min on 32 vCPUs (Intel Xeon).", "r²SCAN+U relaxation in a fixed cell, 13 runs (spin-polarised): from 1.9 min (26 atoms, 80 k-points, 9 steps) to 20 min (78 atoms, 30 k-points, cell with vacuum, 9 steps) on 16 vCPUs (AMD EPYC), summing to 76 min.", "HSE06 single point with band energies (26 atoms, 18 k-points, bands at 2 k-points, spin-polarised): 1.9 min on 16 vCPUs (AMD EPYC).", "r²SCAN+U single point with band energies (26 atoms, 18 k-points, bands at 1 k-point, spin-polarised): 31 s on 4 vCPUs (AMD EPYC).", "r²SCAN+U single point with band energies, 2 runs (spin-polarised): 18 s (26 atoms, 48 k-points, bands at 1 k-point) and 4.6 min (78 atoms, 16 k-points, bands at 17 k-points, cell with vacuum) on 16 vCPUs (AMD EPYC).", "HSE06 single point (52 atoms, 9 k-points, spin-polarised, cell with vacuum): 2.0 h on 16 vCPUs (AMD EPYC).", "Together these used 127 vCPU-hours.", "These runs were for 5 cuts of its faces together."]}}